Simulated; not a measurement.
{"step": "Si3H8* → SiH3SiHSiH3* + H*", "covered_by": "Si*, 20 in the cell, or 12.6 a nm²", "face": "MnP-type RhSi(011)", "about": "Part of a network of reactions for the thermal atomic layer deposition of RhSi on itself. The slab was cut from the crystal at rev-vdW-DF2's lattice (a = 5.570, b = 3.107, c = 6.393 Å), and is 7.0 Å thick, with its lowest 50% of atoms held and Si outermost. In rev-vdW-DF2 it had the lowest surface energy of 38 endings of 9 low-index faces that aren't polar, each in its smallest cell, at chemical potentials midway between those of the film's equilibria with its two neighbouring solids. In rev-vdW-DF2's tests of this slab with Cl, CO and an adatom, a finer k-mesh than the energies' moved an energy of adsorption by up to 0.02 eV (1.2%), and more held layers by 0.05 eV (3.8%), where the percentages are of those energies' mean size. The film is taken to be this form of the crystal, though it may grow in another, or be amorphous.", "method": "Plane-wave PAW DFT in our DFT code. rev-vdW-DF2 made the structures and vibrations, from starts that learned potentials proposed, and r²SCAN+rVV10, optB88-vdW and RPBE are single points on those structures. optB88-vdW is close kin to rev-vdW-DF2, so their agreement shows little. RPBE has no dispersion, so it binds large fragments too weakly, to the slab and to each other. A star marks what is adsorbed. Energies are electronic, with no zero-point energy unless they say so. PET-MAD ran with D3 dispersion. The slab is Rh48Si48, with its lowest 48 atoms held, in a cell of 1.58 nm² by 27.5 Å, with a dipole correction. Its k-mesh is 2×2 shifted for structures and 2×2 shifted for energies, which are extrapolated from a Gaussian smearing of 0.2 eV. Each energy had a search for lower electronic states. rev-vdW-DF2's also tested for a magnet, and the other methods have spin only where it found one. In a bond or a structure the slab's atoms are marked (s) and the layer's (l), and z is from the slab's highest atom under the layer alone. Atoms count as bonded within 1.22 times the sum of their covalent radii plus 0.1 Å, and hollows of different stacking aren't told apart. Wavenumbers are with the slab held still, so by the reduced mass the stretch of a bond to one of its atoms is too low, by up to about half where that atom is much the lighter. The layer is held still too, so the stretch of a heavy atom's bond to one of its light atoms can be several times too low. The layer serves as the surface. Its atoms stay near their places in the lowest arrangement found in which all touch the slab, and none of the slab's moves by over about 1.8 Å. Each energy is taken against that layer alone. Whatever the equation names is added to the whole layer. Whether such a layer would form, or last at a process's temperature, isn't tested here. Each reactant and product is at its lowest found, in a cell of its own with the whole layer. But Si3H8* was sought by landing the free molecule, so a lower form may lie behind a barrier. A path may pass through such a form, and the values still count from the given one.", "the_layer_alone_in_rev-vdW-DF2": {"copies_by_their_bonds": {"Si to 2 Rh and 1 Si": 8, "Si to 1 Rh and 1 Si": 7, "Si to 1 Si": 3, "Si to 2 Rh": 1, "Si to 1 Rh and 2 Si": 1}, "contacts_of_bonding_length_between_copies": {"Si–Si": 27}}, "search": "The learned potential PET-MAD began 18 scans and 40 guesses with the bonds half made, and refined the lowest. DFT tried 3 of its lowest paths, and a lower one may exist. Moves between sites are taken to be faster than the step.", "known_errors": ["Against 15 barriers of small molecules on Ru, Rh, Ir and NiAl, derived from measurements (three are those of functionals that match molecular beams, one of them RPBE), the mean absolute error was 0.41 eV (46% of the mean size) in rev-vdW-DF2, 0.50 (55%) in r²SCAN+rVV10, 0.35 (39%) in optB88-vdW and 0.16 (18%) in RPBE. On average rev-vdW-DF2 put the 7 from the gas 0.56 eV (77%) too low, the 5 splittings on the surface 0.29 eV (31%) too low and the 3 recombinations 0.28 eV (22%) too high. In rev-vdW-DF2, 29 differences between them of over 0.2 eV (0.87 on average) were 58% off, and 86% had the right sign. So rev-vdW-DF2 missed our pass mark (0.2 eV and 25%, with differences under 50% off and 85% right in sign). RPBE met it. Trends between faces are barely tested. No measured case had a halogen, a precursor or a large ligand, or was on Mo or a silicide.", "That check is of clean faces. Among spectators only two values were checked, water's binding among O on Ru and CO's barrier to burning among O on Rh (with 0.44 of a layer, against the measured 0.5), and the mean absolute error was 0.18 eV (20% of the mean size) in rev-vdW-DF2, 0.33 (37%) in r²SCAN+rVV10, 0.18 (21%) in optB88-vdW and 0.27 (30%) in RPBE. These are too few for a pass.", "A lower arrangement may exist. A fragment that is no step's reactant has seldom had such a start.", "Of 161 random states and tops on covered faces, a search twice as long from another seed found one lower by over 0.1 eV for 29 (18%), by 1.12 eV at most, and only a higher one for 25. It found one for 1 of the 2 that had none.", "In 14 random cases with no spin in the narrower cells, VASP's r²SCAN+rVV10 gave the saddles' heights over their two ends within 0.008 eV of this program's on average (1.0% of their mean size), and 0.04 eV at worst."], "outcome": "The top is a saddle that was converged on DFT's forces, with a negative curvature along its mode. DFT relaxations from its two sides gave the structures before and after it. Those could stop at 0.05 eV/Å, so either may be a shelf and no true minimum.", "top_above_the_reactants_eV": {"covered": {"rev-vdW-DF2": 0.24, "r²SCAN+rVV10": 0.18, "optB88-vdW": 0.29, "RPBE": 0.3, "range": "0.12 eV, 48% of their mean size (0.11 eV without RPBE)"}, "clean": {"r²SCAN+rVV10": 0.99, "optB88-vdW": 0.59, "RPBE": 0.51}}, "top_above_the_free_molecule_eV": {"covered": {"rev-vdW-DF2": -0.35, "r²SCAN+rVV10": -0.38, "optB88-vdW": -0.4, "RPBE": 0.64, "range": "1.04 eV, 235% of their mean size (0.05 eV without RPBE)", "signs": "differ, but only by RPBE's"}, "clean": {"r²SCAN+rVV10": -0.36, "optB88-vdW": -0.29, "RPBE": 0.69}}, "top_above_the_products_eV": {"covered": {"rev-vdW-DF2": 1.06, "r²SCAN+rVV10": 1.23, "optB88-vdW": 1.08, "RPBE": 1.2, "range": "0.17 eV, 15% of their mean size (0.17 eV without RPBE)"}, "clean": {"r²SCAN+rVV10": 2.25, "optB88-vdW": 1.77, "RPBE": 1.69}}, "reaction_energy_eV": {"covered": {"rev-vdW-DF2": -0.82, "r²SCAN+rVV10": -1.05, "optB88-vdW": -0.79, "RPBE": -0.9, "range": "0.26 eV, 29% of their mean size (0.26 eV without RPBE)", "signs": "agree"}}, "rise_of_the_top_from_the_clean_face_eV": {"r²SCAN+rVV10": -0.02, "optB88-vdW": -0.11, "RPBE": -0.05, "signs": "too near zero to tell"}, "rates": {"about": "By transition-state theory, at kT/h over the highest in free energy of the top and the two sides, with no tunnelling, diffusion or count of equivalent paths. Where two fragments meet, a constant is per site, and is to be multiplied by both coverages. The adsorbate's atoms vibrate harmonically on a rigid slab, with imaginary modes and those under 50 cm⁻¹ raised to that, which understates the entropy of what is loosely bound. They leave out the layer's own vibrations and the entropy of its arrangements.", "°C": [200, 300, 400], "forward": {"rev-vdW-DF2_zero_point_change_to_the_top_eV": -0.07, "rev-vdW-DF2_prefactor_over_the_top_at_300_°C_per_s": "5.5e+11", "log10_rate_constant_per_s": {"rev-vdW-DF2": [9.9, 10.2, 10.5], "r²SCAN+rVV10": [10.5, 10.7, 10.9], "optB88-vdW": [9.3, 9.7, 10.0], "RPBE": [9.2, 9.7, 10.0], "range": [1.3, 1.0, 0.9], "range_without_RPBE": [1.2, 1.0, 0.9]}}, "backward": {"rev-vdW-DF2_zero_point_change_to_the_top_eV": -0.06, "rev-vdW-DF2_prefactor_over_the_top_at_300_°C_per_s": "3.1e+12", "log10_rate_constant_per_s": {"rev-vdW-DF2": [1.8, 3.7, 5.0], "r²SCAN+rVV10": [0.0, 2.2, 3.7], "optB88-vdW": [1.5, 3.5, 4.8], "RPBE": [0.3, 2.4, 3.9], "range": [1.8, 1.5, 1.3], "range_without_RPBE": [1.8, 1.5, 1.3]}}, "from_the_gas": {"about": "Of an ideal gas that is trapped at every collision, and then either leaves or takes this step, on 15 sites a nm².", "collisions_per_site_and_s_at_10_Pa": [8400.0, 7600.0, 7000.0], "log10_chance_per_collision": {"rev-vdW-DF2": [-0.9, -1.4, -1.8], "r²SCAN+rVV10": [-0.6, -1.2, -1.6], "optB88-vdW": [-0.5, -1.0, -1.4], "RPBE": [-11.3, -10.1, -9.1], "range": [10.8, 9.1, 7.7], "range_without_RPBE": [0.4, 0.4, 0.4]}}}, "in_rev-vdW-DF2": {"apart": {"Si3H8*": "no bond to the slab", "H*": "H to 1 Si", "SiH3SiHSiH3*": "Si to 1 Si"}, "along_the_path": {"before": {"eV_against_the_top_on_the_structures_mesh": -0.22, "parting_Si5–H7_Å": 1.51, "bonded": "no bond to the slab"}, "top": {"eV_against_the_top_on_the_structures_mesh": 0.0, "parting_Si5–H7_Å": 1.67, "bonded": "Si to 1 Si; H to 1 Si"}, "after": {"eV_against_the_top_on_the_structures_mesh": -0.65, "parting_Si5–H7_Å": 2.97, "bonded": "Si to 1 Si; H to 1 Si"}}, "at_the_top": {"bonds_to_the_slab_Å": {"Si5–Si(l)": [2.76], "H7–Si(l)": [1.75]}, "own_bonds_Å": {"Si1–H2": 1.5, "Si1–H3": 1.49, "Si1–H4": 1.5, "Si1–Si5": 2.35, "Si5–H6": 1.51, "Si5–H7": 1.67, "Si5–Si8": 2.36, "Si8–H9": 1.5, "Si8–H10": 1.5, "Si8–H11": 1.5}, "bader_charge_e": -0.21, "bader_charges_e": {"Si1": 1.98, "Si5": 0.9, "Si8": 1.95}, "work_function_eV": {"the_layer_alone": 4.66, "with_it": 4.58}, "wavenumbers_cm-1": "136i 39 45 69 90 98 133 152 157 362 386 417 424 482 516 544 560 672 796 821 845 897 902 909 911 1271 2021 2124 2125 2137 2141 2145 2149", "structure_Å": "Si1 0.00 0.00 4.71; H2 -1.26 0.38 4.00; H3 0.97 1.13 4.61; H4 -0.33 -0.23 6.16; Si5 0.94 -1.94 3.78; H6 0.14 -3.13 4.25; H7 0.23 -2.15 2.28; Si8 3.08 -2.42 4.66; H9 3.95 -1.20 4.66; H10 2.91 -2.90 6.06; H11 3.75 -3.48 3.85; Si(l) 2.37 -0.84 1.69; Si(l) -0.90 -1.70 1.01"}}, "notes": ["Si3H8* is bound differently on the clean face (Si to 1 Rh and 1 Si; H to 1 Rh (×2); H to 1 Si (×2); Si to 1 Rh), so the two faces' values are of unlike states.", "Si3H8* is taken as it lands from the gas, with no full bond from its Si to the slab. A form with one may be much lower, and may be the one in which it lands on another face.", "The two faces' tops are bound in unlike ways, so their difference includes a change of path.", "In RPBE the reactant lies above the free molecule at this structure, so barriers and rates from that state mean little there."], "doubts": ["Some of these results are doubtful; see the notes after them."], "notes_on_the_results": {"doubts": ["In rev-vdW-DF2 3 of 5 starts of Si3H8* on the clean face didn't stay as they were. The lowest of those became SiH3SiHSiH3* + H*, 0.37 eV below the given state, which may be short-lived.", "On PET-MAD 14 of 48 starts of Si3H8* on the clean face broke up, so it may split as it lands. Its state is only the lowest that stayed whole."]}, "run_times": ["a search for a fragment's layers with the learned potential PET-MAD (132 atoms): 6,828 s on 16 vCPUs (AMD EPYC).", "anneals by molecular dynamics, and relaxations with a learned potential, and not DFT (116 atoms): 104 s on one shared H100.", "relaxations with a learned potential, and not DFT (116 atoms): 1 s on one shared H100.", "rev-vdW-DF2 relaxation of a slab in our DFT code, 4 runs (116 atoms): 104 to 206 s each on 16 vCPUs (AMD EPYC).", "rev-vdW-DF2 single point on a slab in our DFT code, with a search for lower electronic states, 4 runs (116 to 127 atoms): 54 to 609 s each on 16 vCPUs (AMD EPYC, Intel Xeon).", "a search for a fragment's poses with the learned potential PET-MAD (127 atoms): 954 s on 16 vCPUs (Intel Xeon).", "a search for a step's saddles with the learned potential PET-MAD (127 atoms): 1,433 s on 16 vCPUs (AMD EPYC).", "rev-vdW-DF2 search for a saddle and its ends in our DFT code, with the learned potential PET-MAD choosing the steps (127 atoms): 2,684 s on 16 vCPUs (Intel Xeon).", "r²SCAN+rVV10 single point on a slab in our DFT code, with a search for lower electronic states, 2 runs (116 to 127 atoms): 153 to 267 s each on 16 vCPUs (AMD EPYC, Intel Xeon).", "optB88-vdW single point on a slab in our DFT code, with a search for lower electronic states, 2 runs (116 to 127 atoms): 73 to 109 s each on 16 vCPUs (Intel Xeon).", "RPBE single point on a slab in our DFT code, with a search for lower electronic states, 2 runs (116 to 127 atoms): 41 to 56 s each on 16 vCPUs (AMD EPYC, Intel Xeon).", "rev-vdW-DF2 force constants of an adsorbate by finite differences in our DFT code, 2 runs (127 atoms): 648 to 1,255 s each on 16 vCPUs (AMD EPYC, Intel Xeon)."]}